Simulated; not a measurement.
{"formula": "CoP3", "space_group": "Im-3", "property": "surface energy and work function", "of": {"face": "(2 1 1)", "terminations": ["half a plane of Co, with P at 0.50 Å beneath it as cut", "P, with half a plane of Co at 0.18 Å and P at 0.36 Å beneath it as cut"]}, "method": {"name": "r²SCAN on a slab", "program": "dft", "known_error": "In our r²SCAN tests, work functions were 0.2 eV too low on average and up to 0.7 (37 faces of 16 crystals), and five elements' mean surface energies within 21% of measurement; compounds' are untested."}, "notes": ["The slab has no spin, so any moment that Co would take up at the face is left out.", "The surface stress is rough: in our test on one face of a metal, it went from 0.8 to 1.9 N/m with the mesh and the thickness.", "The cut isn't flat, but goes round some atoms.", "The slab's two sides differ, so its energy and stress are their means, and any pair of numbers is in the order of the terminations.", "The slab is bare and stoichiometric. A learned potential (PET-OMat) chose its cut and starting positions, from which r²SCAN relaxed it, with its middle held. A reconstruction may have been missed, and no other thickness was tried."], "caution": "The crystal's structure or ground state is in some doubt; see the notes after the results.", "values": {"mean_surface_energy_J_per_m2": 1.84, "work_function_eV": [4.62, 4.97], "mean_tensile_surface_stress_averaged_over_directions_N_per_m": -0.1, "outer_atoms_move_out_from_slab_middle_A": [{"Co": -0.14}, {"P": -0.23}]}, "structure": {"cell": {"a": 7.69}, "sites": [["Co", "8c", 0.25, 0.25, 0.25], ["P", "24g", 0, 0.1455, 0.3478]], "relaxed_in": "r²SCAN", "starting_structure": "a measured one from the Crystallography Open Database", "slab": {"atoms": 64, "thickness_A": 12.6, "surface_cell": {"a": 6.66, "b": 10.88, "gamma": 90.0}}}, "ground_state": {"method": "r²SCAN", "program": "dft", "energy_above_hull_meV_per_atom": 0, "magnetic_order": "none"}, "notes_on_the_results": {"notes": ["The cut breaks 11.0 Co–P (2.22 Å) and 5.5 P–P (2.24 to 2.34 Å) bonds per nm², for the two new faces together.", "Another cut of this face gives 1.84 J/m², as the mean of its two sides.", "The remaining notes are on the crystal's structure and ground state.", "The ground state's bands, in r²SCAN, touch or overlap only slightly, and that functional can close a real gap."]}, "run_times": {"this_property": ["The learned potential PET-OMat, first guess at the structure, which DFT may not use (16 atoms): 10 s on 4 vCPUs (AMD EPYC).", "The learned potential PET-OMat, screening and relaxations of candidate slabs, 4 runs: from 39 s (at most 112 atoms, 1 face) to 2.4 min (at most 112 atoms, 7 faces) on 16 vCPUs, summing to 6.6 min.", "r²SCAN relaxation in a fixed cell, 5 runs (cell with vacuum): from 34 s (48 atoms, 25 k-points, 5 steps) to 3.0 min (64 atoms, 24 k-points, 9 steps) on 16 vCPUs (AMD EPYC), summing to 8.4 min.", "r²SCAN single point, 9 runs: from 29 s (16 atoms, 972 k-points) to 2.2 min (64 atoms, 45 k-points, cell with vacuum) on 16 vCPUs (AMD EPYC), summing to 12 min.", "Together these used 7.2 vCPU-hours.", "These runs were for 5 cuts of its faces together."]}}